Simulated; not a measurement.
{"formula": "Zr3TiO8", "space_group": "I-42m", "property": "point defect", "of": {"defect": "O vacancy", "site": ["O", "8i", 0.2073, 0.2073, 0.1572]}, "method": {"name": "DD-RSH-CAM supercell at one k-point, with the atoms held where r²SCAN left them after a search in PBEsol, and corrected for its size", "program": "VASP 6.6.1, with our DFT code for the band gap and the permittivities, and pydefect 0.10.1 for the correction", "known_error": "Seven anion vacancies' levels were 0.2 eV from measured ones on average."}, "notes": ["VASP then ran DD-RSH-CAM on three of the defect's structures and on the perfect cell, with the atoms held. Those are the states that were stable in r²SCAN or might become so, and the hybrid hasn't tested any other charge. The valence-band top is the perfect cell's highest level, moved by r²SCAN's step from its k-point to the true top, and the gap of 6.1 eV is DD-RSH-CAM's by our DFT code. DD-RSH-CAM's share of exact exchange falls from 100% at short range to 19% at long range, which is the inverse of the crystal's electronic permittivity, and is half way between at 0.3 Å. Where a band edge is made of d levels whose shell isn't full, DD-RSH-CAM's gap can be far too wide: by 1 to 3 eV in the monoxides from MnO to NiO (Liu et al., 2020, J. Phys.: Condens. Matter 32, 015502). In our tests it is 0.7 eV too wide in TiO₂, whose shell is empty, and in LiCoO₂, whose cobalt has no moment, it is 6.5 eV where HSE06 gives 4.2.", "The remaining notes are on the crystal's structure and ground state.", "In a wide-gap oxide of Ti, V, Nb, Ta, Mo or W, the gap in r²SCAN is typically 0 to 15% below the measured edge of absorption, by our tests."], "caution": "Some of these results are doubtful; see the notes after them.", "values": {"host_band_gap_eV": 6.13, "stable_charges": [2, 0], "further_charges_may_be_stable": true, "transition_levels": [{"charges": "+2/0", "above_valence_band_eV": 4.66, "below_conduction_band_eV": 1.47}]}, "structure": {"cell": {"a": 5.041, "c": 10.462}, "sites": [["Zr", "2a", 0, 0, 0], ["Zr", "4d", 0, 0.5, 0.25], ["Ti", "2b", 0, 0, 0.5], ["O", "8i", 0.2073, 0.2073, 0.1572], ["O", "8i", 0.2222, 0.2222, 0.4085]], "relaxed_in": "r²SCAN", "starting_structure": "a calculated one from the Materials Project"}, "ground_state": {"method": "r²SCAN", "program": "our DFT code", "energy_above_hull_meV_per_atom": 22, "magnetic_order": "none"}, "notes_on_the_results": {"notes": ["Charges from +2 to 0 were calculated, in a supercell of 60 atoms whose images lie 9.5 Å apart. There, at one mean-value k-point, away from Γ, VASP relaxed seven defect structures with PBEsol, and then, with r²SCAN, the best at each charge that the defect held. A relaxation stops, often at its first step in the second functional, once it is predicted to gain under 4 meV more in the first or 8 meV in the second, and that gain is counted. One that runs out of steps may have up to 50 meV left. The size correction (after Kumagai and Oba) uses a static permittivity of 18 to 49 by axis. Of two sites it is on the one that is lowest at a charge of +2, by 0.15 eV in PBEsol. Its other charges were started only there, and on another site its levels may differ.", "As the Fermi level rises through the gap, the defect's charge goes from +2 to 0. (+2/0) lies 4.66 eV above the valence-band top and 1.47 eV below the conduction-band bottom. It takes more than one electron at once, but there the charge +1 lies 0.03 eV higher, so near that a negative U isn't shown. No negative state was found to be stable in the gap.", "Counting from the valence-band top, the study from r²SCAN's energies, in HSE06's gap of 5.1 eV, has (+2/0) at 4.04 eV. That puts (+2/0) 1.09 eV below HSE06's conduction-band bottom.", "At a charge of +2, its 3 nearest Zr (at first 2.05 to 2.21 Å away) move about 0.2 Å outwards. At a charge of 0, its 3 nearest Zr (at first 2.05 to 2.21 Å away) move about 0.05 Å inwards.", "No run was made at a negative charge, since the search stops where PBEsol shows no level of the defect's own for more electrons, so such a state isn't ruled out."]}, "run_times": {"this_property": ["Our DFT code, r²SCAN DFPT permittivity and Born charges with their ground state (12 atoms, 75 k-points, further k-points of its own for the field's response): 14 s on 4 vCPUs (Intel Xeon 6975P-C).", "Our DFT code, RPA@r²SCAN dielectric matrix at one q-point with its ground state (12 atoms, 9 k-points, 1,193 empty bands, 150 eV screening cutoff): 40 s on 16 vCPUs (AMD EPYC).", "Our DFT code, DD-RSH-CAM single point (12 atoms, 75 k-points): 21 s on 16 vCPUs (AMD EPYC).", "Our DFT code, DD-RSH-CAM's screened stand-in single point with band energies (12 atoms, 75 k-points, bands at 6 k-points): 60 s on 16 vCPUs (AMD EPYC).", "Our DFT code, r²SCAN single point (12 atoms, 75 k-points): 4 s on 4 vCPUs (AMD EPYC 9R45).", "Our DFT code, HSE06 single point with band energies (12 atoms, 75 k-points, bands at 6 k-points): 58 s on 16 vCPUs (AMD EPYC).", "Our DFT code, r²SCAN single point with band energies (12 atoms, 147 k-points, bands at 4 k-points): 7 s on 4 vCPUs (AMD EPYC).", "Our DFT code, r²SCAN DFPT Γ-point phonons, permittivity and Born charges with their ground state (12 atoms, 75 k-points, further k-points of its own for the field's response): 16 s on 16 vCPUs (Intel Xeon).", "pydefect, finite-size charge corrections, 9 runs: 2 to 3 s each on 4 vCPUs (AMD EPYC), summing to 21 s.", "Its runs, timed or not, include those on the perfect crystal, and the semilocal search for the defect's structures."]}}